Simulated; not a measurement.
{"formula": "InTiIrO6", "space_group": "P4_2nm", "property": "magnetic ordering temperature, exchange couplings and magnons", "method": {"name": "r²SCAN linear response, with a classical Monte Carlo", "program": "The DFT code and UppASD 6.0.2", "known_error": "On insulators it came within a fifth of the measured ordering temperature for 10 of 16 in our first test, but within a quarter for only 3 of 11 in a second, where it gave 0.5 to 5 times the measured one."}, "notes": ["The spins are turned slightly, with all the electrons free to relax, and the energy is mapped on E = −Σ J e·e over pairs of unit vectors, so a positive J favours parallel spins.", "The response is on a k-mesh of 64 points, with 372 empty bands and a smearing of 0.05 eV.", "Moments on 4d and 5d elements, here Ir, often shrink when they're turned far, which this model leaves out. Of the insulators on which we first tested this response against measurement, only one had such spins.", "The Curie–Weiss temperature is much rougher than an ordering temperature, and can have the wrong sign where couplings compete.", "A coupling's neighbours are the number of such pairs that an atom of its first site has, on average.", "With the same couplings, quantum spins S would have mean-field and Curie–Weiss temperatures (S + 1)/S times as large as these classical ones.", "An element's sites are numbered as they come in the structure.", "The values leave out spin–orbit coupling.", "The remaining notes are on the crystal's structure and ground state.", "The magnetic orders were compared without spin–orbit coupling, which is strong on Ir, and can change which is lowest.", "r²SCAN can choose the wrong magnetic order, or give one to a crystal that really has none."], "caution": "Some of these results are doubtful; see the notes after them.", "values": {"neel_temperature_K": 38, "mean_field_temperature_K": 92, "curie_weiss_temperature_K": -114, "model_keeps_the_order": null, "magnon_bandwidth_meV": null, "mean_spins_with_what_they_induce_μB": {"Ir": 1.84}, "chief_couplings": [{"pair": "Ir–Ir", "distance_Å": 4.65, "neighbours": 4, "spins": "opposed", "J_meV": -6.84}, {"pair": "Ir–Ir", "distance_Å": 5.75, "neighbours": 2, "spins": "opposed", "J_meV": 0.41}, {"pair": "Ir–Ir", "distance_Å": 5.75, "neighbours": 2, "spins": "parallel", "J_meV": 0.25}, {"pair": "Ir–Ir", "distance_Å": 5.75, "neighbours": 4, "spins": "half opposed", "J_meV": 0.14}, {"pair": "Ir–Ir", "distance_Å": 6.58, "neighbours": 2, "spins": "parallel", "J_meV": -1.45}, {"pair": "Ir–Ir", "distance_Å": 6.58, "neighbours": 2, "spins": "parallel", "J_meV": -0.14}]}, "structure": {"cell": {"a": 4.655, "c": 9.427}, "sites": [["In", "2a", 0, 0, 0], ["Ti", "2a", 0, 0, 0.3341], ["Ir", "2a", 0, 0, 0.6665], ["O", "4c", 0.1803, 0.1803, 0.4983], ["O", "4c", 0.2032, 0.2032, 0.8211], ["O", "4c", 0.2091, 0.2091, 0.1783]], "relaxed_in": "r²SCAN", "starting_structure": "a calculated one from the Alexandria database"}, "ground_state": {"method": "r²SCAN", "program": "dft", "energy_above_hull_meV_per_atom": 58, "magnetic_order": "antiferromagnetic"}, "notes_on_the_results": {"notes": ["In this calculation it is an insulator, with a gap of 0.36 eV. That is judged on a k-mesh, between whose points so narrow a gap may close. The moment on O3 (0.16 μB) counts as induced, and not as a spin.", "All of one atom's couplings add up to: Ir +23.1 meV. In such a sum each counts as positive where it favours this order. The model fades them out between 7 and 14 Å, and each sum is of the faded ones, though the chief couplings are given whole. Pairs that the crystal's symmetry relates have different couplings in this order, which no Heisenberg model on a rigid lattice would give. The couplings are therefore averaged, and then add up to: Ir +23.6 meV. In the model, parallel spins lie 27 meV per spin above this order, with the structure held.", "Cooled in UppASD, the model ends in a collinear state that may be only another domain of the calculated order, 0.08 meV per spin below this order. That gain is 0.7% of the cooled state's energy. In that state the Ir–Ir pairs at 5.75 Å that are opposed in this order have a mean cosine of 0.00, and the Ir–Ir pairs at 5.75 Å that are parallel in this order have a mean cosine of 0.00. That is for the averaged couplings. With those that were calculated, a small turn lowers this order's energy.", "In a classical Monte Carlo (UppASD) the cooled state orders at 38 K, against 92 K in mean field. That state may not be the calculated order, but is nearly level with it and has no net moment either, so its temperatures are taken for the crystal's. In one direction its order has next to no stiffness, since its layers or chains are hardly coupled or since couplings cancel, and a lone layer or chain of such spins never quite orders. So the Monte Carlo's figure is only an estimate: the temperature at which the order spreads across the finite sample that was simulated, or across one of its layers. Whether and where the real crystal orders would depend on its anisotropy and on quantum fluctuations, which are left out.", "In our tests this response put near neighbours' couplings up to about 4 meV too far in favour of the order that it started from. With couplings as weak as these, that can decide whether the order is stable, and raise its temperature and its magnons' energies and speeds.", "The remaining notes are on the crystal's structure and ground state.", "The ground state's band edges weren't searched for again with spin–orbit coupling, so its gap with that may be too wide.", "Without a U, the gap in r²SCAN of a compound with moments on an open d shell can be several times too narrow.", "By the formula's charges, its Ir has four 5d electrons, and in an octahedron spin–orbit coupling usually leaves such an ion with no moment (J = 0). So the real crystal may well have no moments on Ir, and no order of them. In our tests K₂OsBr₆ and Ba₂YIrO₆ kept their moments even with the coupling, though both are really non-magnetic (Warzanowski et al., doi:10.1103/PhysRevB.108.125120, 2023; and Hammerath et al., arXiv:1707.06027, 2017)."]}, "run_times": {"this_property": ["r²SCAN single point (36 atoms, 36 k-points, spin-polarised, light settings): 19 s on 16 vCPUs (Intel Xeon).", "r²SCAN single point with exchange couplings (36 atoms, 64 k-points, spin-polarised): 22 min on 16 vCPUs (Intel Xeon).", "UppASD, classical Heisenberg Monte Carlo temperature scan with the model's ground state (4 spins and 204 couplings per cell, supercells of some thousands of spins): 93 s on 16 vCPUs (Intel Xeon).", "Together these used 6.3 vCPU-hours."]}}